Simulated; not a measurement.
{"formula": "Cs3Au2O4", "space_group": "C2", "property": "Mössbauer parameters", "of": {"nucleus": "197Au"}, "method": {"name": "r²SCAN", "program": "dft", "known_error": "Those of linear gold(I) were 11 to 38% too small, and those of square-planar gold(III) up to 1.9 mm/s off, most of all where the measured one is near zero."}, "notes": ["Spin–orbit coupling is left out, which can move the gradients at and beside Au. In our tests it moved some heavy elements' by next to nothing, and Bi's in Bi₂Se₃ by over half.", "The line was fitted to shifts from −1.47 to +2.45 mm/s, so one outside that range may be further off.", "The remaining notes are on the crystal's structure and ground state.", "In our tests on compounds of Rh, Ir, Pd, Pt or Au with oxygen or a halogen, the gap in r²SCAN was typically 30 to 50% narrower than HSE06's, which may itself be too wide."], "structure": {"cell": {"a": 6.698, "b": 10.364, "c": 12.478, "beta": 95.93}, "sites": [["Cs", "2a", 0, 0, 0], ["Cs", "2b", 0, 0.3936, 0.5], ["Cs", "4c", 0.0531, 0.0336, 0.6697], ["Cs", "4c", 0.0666, 0.3434, 0.8223], ["Au", "2a", 0, 0.6296, 0], ["Au", "2b", 0, 0.75, 0.5], ["Au", "4c", 0.0618, 0.6826, 0.737], ["O", "4c", 0.121, 0.6254, 0.1547], ["O", "4c", 0.1667, 0.7537, 0.3735], ["O", "4c", 0.2048, 0.1133, 0.1754], ["O", "4c", 0.2278, 0.7461, 0.6191]], "relaxed_in": "r²SCAN", "starting_structure": "a guess, made by putting other elements into another crystal's structure, and relaxing or resizing it with learned potentials"}, "values": {"sites": {"Au1": {"isomer_shift_mm_per_s": null, "quadrupole_splitting_mm_per_s": -4.84, "Vzz_1e21_V_per_m2": -45.3, "asymmetry": 0.22, "Vzz_axis": "towards a neighbouring O"}, "Au2": {"isomer_shift_mm_per_s": null, "quadrupole_splitting_mm_per_s": 2.24, "Vzz_1e21_V_per_m2": 19.6, "asymmetry": 0.69, "Vzz_axis": "along b"}, "Au3": {"isomer_shift_mm_per_s": null, "quadrupole_splitting_mm_per_s": 2.21, "Vzz_1e21_V_per_m2": 19.9, "asymmetry": 0.53, "Vzz_axis": "at 86° to its shortest bond (to O)"}}}, "ground_state": {"method": "r²SCAN", "program": "dft", "energy_above_hull_meV_per_atom": 0, "magnetic_order": "none"}, "notes_on_the_results": {"notes": ["The parameters are for atoms at rest. Velocities are for the γ ray of 77.3 keV. The splitting has the sign of eQVzz, for the ground level's tabulated quadrupole moment Q of +547 mb (Stone, IAEA, INDC(NDS)-0833, 2021). A site's number counts its element's sites in the structure's order.", "At Au1 the isomer shift comes out as +3.51 mm/s.", "At Au2 the isomer shift comes out as +2.30 mm/s.", "At Au3 the isomer shift comes out as +2.16 mm/s.", "By Löwdin's projections in the DFT code, Au1's d orbitals hold 9.45 electrons, and dxy + dx²−y² − (dxz + dyz)/2 − dz² is +0.42, with z along the axis of Vzz; Au2's d orbitals hold 9.02 electrons, and dxy + dx²−y² − (dxz + dyz)/2 − dz² is −0.62, with z along the axis of Vzz; Au3's d orbitals hold 9.01 electrons, and dxy + dx²−y² − (dxz + dyz)/2 − dz² is −0.60, with z along the axis of Vzz. These counts move charge from anions to cations, so they compare only between sites with like neighbours, and to about 0.03 electron. A positive imbalance makes Vzz more positive, but uneven p orbitals, which aren't counted, often outweigh it.", "The isomer shift is against a source in Pt, from the density at the nucleus by a straight line that is fitted to the measured shifts of 12 sites. It misses those by nearly a fifth of their range, so the shift isn't given as a value."]}, "run_times": {"this_property": ["r²SCAN single point with electric field gradients (18 atoms, 108 k-points): 67 s on 4 vCPUs (Intel Xeon).", "r²SCAN single point (18 atoms, 108 k-points): 34 s on 16 vCPUs (Intel Xeon).", "Together these used 14 vCPU-minutes."]}}